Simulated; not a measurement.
{"step": "Mo(CH2CHCHCH2)3* → Mo(CH2CHCHCH2)2* + CH2CHCHCH2*", "covered_by": "CH2CHCHCH2*, 3 in the cell, or 1.7 a nm²", "face": "Mo(110)", "about": "Part of a network of reactions for the thermal atomic layer deposition of Mo on itself. The slab was cut from the crystal at rev-vdW-DF2's lattice (a = 3.149 Å), and is 6.7 Å thick, with its lowest 50% of atoms held. In rev-vdW-DF2's tests of this slab with Cl, CO and an adatom, a finer k-mesh than the energies' moved an energy of adsorption by up to 0.03 eV (1.5%), a wider cell (where the site was the same) by 0.02 eV (0.8%), and more held layers by 0.02 eV (0.9%), where the percentages are of those energies' mean size. ", "method": "Plane-wave PAW DFT in our DFT code. rev-vdW-DF2 made the structures and vibrations, from starts that learned potentials proposed, and r²SCAN+rVV10, optB88-vdW and RPBE are single points on those structures. optB88-vdW is close kin to rev-vdW-DF2, so their agreement shows little. RPBE has no dispersion, so it binds large fragments too weakly, to the slab and to each other. A star marks what is adsorbed. Energies are electronic, with no zero-point energy unless they say so. PET-MAD ran with D3 dispersion. The slab is Mo100, with its lowest 50 atoms held, in a cell of 1.75 nm² by 25 Å, with a dipole correction. Its k-mesh is 2×2 shifted for structures and 3×3 for energies, which are extrapolated from a Gaussian smearing of 0.2 eV. Each energy had a search for lower electronic states. rev-vdW-DF2's also tested for a magnet, and the other methods have spin only where it found one. In a bond or a structure the slab's atoms are marked (s) and the layer's (l), and z is from the slab's highest atom under the layer alone. Atoms count as bonded within 1.22 times the sum of their covalent radii plus 0.1 Å, and hollows of different stacking aren't told apart. Wavenumbers are with the slab held still, so by the reduced mass the stretch of a bond to one of its atoms is too low, by up to about half where that atom is much the lighter. The layer is held still too, so the stretch of a heavy atom's bond to one of its light atoms can be several times too low. The layer's copies are spectators, and whatever the equation names is added to them. Every structure has that same count, which stay whole on the slab but are arranged anew, and its energy is taken against the layer alone, as its own search arranged it, which needn't be the lowest way. What is added can squeeze the spectators into the rest of a small cell, which can cost more than on a wide face at this coverage. Only a metal atom that is added, bare or in a complex, may bond to spectators, and not if one of its ligands is their like. Any other bond to one counts as another species, and so as another step. Whether such a layer would form, or last at a process's temperature, isn't tested here. Each reactant and product is at its lowest found, in a cell of its own with the whole layer. But Mo(CH2CHCHCH2)3* was sought by landing the free molecule, so a lower form may lie behind a barrier. A path may pass through such a form, and the values still count from the given one.", "the_layer_alone_in_rev-vdW-DF2": {"copies_by_their_bonds": {"C to 1 Mo; C to 2 Mo (×2); C to 3 Mo; H to 1 Mo (×2)": 3}}, "search": "The learned potential PET-MAD began 32 scans, tried tops in 112 further arrangements of the spectators, and refined the lowest. Another search began from a low pose of Mo(CH2CHCHCH2)3* that DFT had relaxed. DFT tried only the lowest few paths, and a lower one may exist. Moves between sites, of the spectators too, are taken to be faster than the step.", "known_errors": ["Against 15 barriers of small molecules on Ru, Rh, Ir and NiAl, derived from measurements (three are those of functionals that match molecular beams, one of them RPBE), the mean absolute error was 0.41 eV (46% of the mean size) in rev-vdW-DF2, 0.50 (55%) in r²SCAN+rVV10, 0.35 (39%) in optB88-vdW and 0.16 (18%) in RPBE. On average rev-vdW-DF2 put the 7 from the gas 0.56 eV (77%) too low, the 5 splittings on the surface 0.29 eV (31%) too low and the 3 recombinations 0.28 eV (22%) too high. In rev-vdW-DF2, 29 differences between them of over 0.2 eV (0.87 on average) were 58% off, and 86% had the right sign. So rev-vdW-DF2 missed our pass mark (0.2 eV and 25%, with differences under 50% off and 85% right in sign). RPBE met it. Trends between faces are barely tested. No measured case had a halogen, a precursor or a large ligand, or was on Mo or a silicide.", "In all 26 whole reactions that were checked against tabulated enthalpies (of metal halides, carbonyls and RuO₄), all four methods put the way from the gaseous precursor to the film too far uphill, by a mean 1.6 to 1.9 eV a molecule (47% to 57% of the mean size). Their spread doesn't show this error, and how it's shared among the steps is unknown.", "That check is of clean faces. Among spectators only two values were checked, water's binding among O on Ru and CO's barrier to burning among O on Rh (with 0.44 of a layer, against the measured 0.5), and the mean absolute error was 0.18 eV (20% of the mean size) in rev-vdW-DF2, 0.33 (37%) in r²SCAN+rVV10, 0.18 (21%) in optB88-vdW and 0.27 (30%) in RPBE. These are too few for a pass.", "A lower arrangement may exist. A fragment that is no step's reactant has seldom had such a start.", "Of 161 random states and tops on covered faces, a search twice as long from another seed found one lower by over 0.1 eV for 29 (18%), by 1.12 eV at most, and only a higher one for 25. It found one for 1 of the 2 that had none.", "In 14 random cases with no spin in the narrower cells, VASP's r²SCAN+rVV10 gave the saddles' heights over their two ends within 0.008 eV of this program's on average (1.0% of their mean size), and 0.04 eV at worst."], "outcome": "The top is a saddle that was converged on DFT's forces, with a negative curvature along its mode. DFT relaxations from its two sides gave the structures before and after it. Those could stop at 0.05 eV/Å, so either may be a shelf and no true minimum.", "top_above_the_reactants_eV": {"covered": {"rev-vdW-DF2": 0.53, "r²SCAN+rVV10": 0.64, "optB88-vdW": 0.39, "RPBE": 0.39, "range": "0.25 eV, 51% of their mean size (0.25 eV without RPBE)"}, "clean": {"rev-vdW-DF2": 0.88, "r²SCAN+rVV10": 0.94, "optB88-vdW": 0.84, "RPBE": 0.78}}, "top_above_the_free_molecule_eV": {"covered": {"rev-vdW-DF2": -3.29, "r²SCAN+rVV10": -3.77, "optB88-vdW": -3.19, "RPBE": 0.32, "range": "4.09 eV, 155% of their mean size (0.58 eV without RPBE)", "signs": "differ, but only by RPBE's"}, "clean": {"rev-vdW-DF2": -6.06, "r²SCAN+rVV10": -6.78, "optB88-vdW": -5.54, "RPBE": -2.87}}, "rise_of_the_top_from_the_clean_face_eV": {"rev-vdW-DF2": 2.77, "r²SCAN+rVV10": 3.01, "optB88-vdW": 2.35, "RPBE": 3.18, "range": "0.83 eV, 29% of their mean size (0.66 eV without RPBE)", "signs": "agree"}, "rates": {"about": "By transition-state theory, at kT/h over the highest in free energy of the top and the two sides, with no tunnelling, diffusion or count of equivalent paths. Where two fragments meet, a constant is per site, and is to be multiplied by both coverages. The adsorbate's atoms vibrate harmonically on a rigid slab, with imaginary modes and those under 50 cm⁻¹ raised to that, which understates the entropy of what is loosely bound. They leave out the layer's own vibrations and the entropy of its arrangements. The products apart have no energy here, so no rise to them is counted.", "°C": [200, 300, 400], "forward": {"rev-vdW-DF2_zero_point_change_to_the_top_eV": -0.05, "rev-vdW-DF2_prefactor_over_the_top_at_300_°C_per_s": "4.7e+13", "log10_rate_constant_per_s": {"rev-vdW-DF2": [8.5, 9.5, 10.2], "r²SCAN+rVV10": [7.3, 8.5, 9.4], "optB88-vdW": [10.0, 10.7, 11.3], "RPBE": [10.0, 10.7, 11.3], "range": [2.7, 2.2, 1.9], "range_without_RPBE": [2.7, 2.2, 1.9]}}, "from_the_gas": {"about": "Of an ideal gas that is trapped at every collision, and then either leaves or takes this step, on 15 sites a nm². It assumes a free way to where the path begins, which may be a ready hole in the layer, so the real chance may be orders of magnitude lower.", "collisions_per_site_and_s_at_10_Pa": [5000.0, 4600.0, 4200.0], "log10_chance_per_collision_if_the_way_in_is_free": {"rev-vdW-DF2": [0.0, 0.0, 0.0], "r²SCAN+rVV10": [0.0, 0.0, 0.0], "optB88-vdW": [0.0, 0.0, 0.0], "RPBE": [-5.9, -5.9, -5.8], "range": [5.9, 5.9, 5.8], "range_without_RPBE": [0.0, 0.0, 0.0]}}}, "in_rev-vdW-DF2": {"apart": {"Mo(CH2CHCHCH2)3*": "Mo to 4 Mo; C to 2 Mo; H to 1 Mo (×5); C to 1 Mo (×6); C to 3 Mo (×4)"}, "along_the_path": {"before": {"eV_against_the_top_on_the_structures_mesh": -0.53, "parting_Mo1–C9_Å": 2.34, "bonded": "Mo to 4 Mo; C to 2 Mo; H to 1 Mo (×5); C to 1 Mo (×6); C to 3 Mo (×4)"}, "top": {"eV_against_the_top_on_the_structures_mesh": 0.0, "parting_Mo1–C9_Å": 3.14, "bonded": "Mo to 4 Mo; C to 2 Mo (×4); H to 1 Mo (×4); C to 1 Mo (×5); C to 3 Mo"}, "after": {"eV_against_the_top_on_the_structures_mesh": -0.2, "parting_Mo1–C9_Å": 3.54, "bonded": "Mo to 4 Mo; C to 2 Mo (×2); H to 1 Mo (×4); C to 1 Mo (×6); C to 3 Mo (×2)"}}, "at_the_top": {"bonds_to_the_slab_Å": {"Mo1–Mo(s)": [2.35, 2.77, 2.93, 2.96], "C2–Mo(s)": [2.3, 2.55], "H3–Mo(s)": [2.13], "C5–Mo(s)": [2.28], "C7–Mo(s)": [2.23, 2.6], "C9–Mo(s)": [2.35, 2.6], "C12–Mo(s)": [2.2], "H14–Mo(s)": [2.17], "C19–Mo(s)": [2.38], "H21–Mo(s)": [2.03], "C22–Mo(s)": [2.37], "C25–Mo(s)": [2.36, 2.46], "C27–Mo(s)": [2.16], "C29–Mo(s)": [2.28, 2.46, 2.69], "H30–Mo(s)": [2.17]}, "own_bonds_Å": {"C2–C5": 1.48, "C5–C7": 1.45, "C7–C9": 1.49, "Mo1–C15": 2.4, "C12–C15": 1.47, "Mo1–C17": 2.19, "C15–C17": 1.43, "Mo1–C19": 2.28, "C17–C19": 1.45, "C19–H21": 1.15, "Mo1–C22": 2.22, "C22–C25": 1.49, "C25–C27": 1.47, "C27–C29": 1.46}, "bader_charge_e": -2.76, "bader_charges_e": {"Mo1": 0.63, "C2": -0.36, "C5": -0.18, "C7": -0.26, "C9": -0.35, "C12": -0.3, "C15": -0.13, "C17": -0.18, "C19": -0.34, "C22": -0.39, "C25": -0.27, "C27": -0.18, "C29": -0.37}, "work_function_eV": {"the_layer_alone": 3.94, "with_it": 3.52}, "wavenumbers_cm-1": "174i 84 124 128 155 160 175 195 203 214 225 238 249 262 273 299 304 318 346 351 365 372 394 420 421 455 466 470 474 510 534 541 580 639 663 679 689 705 753 797 842 849 882 888 930 951 956 981 987 998 1007 1016 1022 1034 1047 1070 1073 1087 1101 1126 1139 1150 1202 1204 1221 1302 1315 1320 1325 1328 1329 1339 1349 1370 1402 2375 2603 2641 2687 2704 2719 2823 2848 2890 2907 2935 2959 2991 3007 3020 3022 3024 3032", "to_the_nearest_spectators_Å": ["H10–H(l) 1.75", "H3–H(l) 1.82", "Mo1–H(l) 3.00"], "structure_Å": "Mo1 0.00 0.00 1.89; C2 -2.93 -6.16 1.86; H3 -1.90 -6.59 2.00; H4 -3.56 -6.73 2.55; C5 -2.99 -4.70 2.04; H6 -3.83 -4.31 2.63; C7 -1.86 -3.83 1.83; H8 -0.85 -4.18 2.13; C9 -2.08 -2.35 1.86; H10 -3.03 -2.04 2.33; H11 -1.30 -1.84 2.48; C12 3.11 1.36 2.11; H13 3.58 2.26 2.54; H14 3.91 0.56 2.07; C15 1.95 0.94 2.92; H16 1.61 1.70 3.64; C17 1.61 -0.39 3.32; H18 1.17 -0.53 4.31; C19 1.62 -1.52 2.41; H20 1.32 -2.46 2.88; H21 2.60 -1.65 1.83; C22 -2.00 0.86 2.31; H23 -1.32 1.47 2.97; H24 -2.37 -0.01 2.88; C25 -3.14 1.70 1.85; H26 -2.98 2.77 2.06; C27 -4.49 1.20 2.15; H28 -4.57 0.36 2.85; C29 -5.68 1.96 1.75; H30 -5.68 3.07 1.98; H31 -6.63 1.55 2.16; Mo(s) -1.93 1.02 -0.06; Mo(s) -1.03 -1.61 -0.11; Mo(s) 0.83 1.05 -0.05; Mo(s) 1.66 -1.59 0.03; Mo(s) -1.93 -6.82 -0.11; Mo(s) -4.62 -6.71 0.02; Mo(s) -2.83 -4.14 -0.15; Mo(s) -0.14 -4.21 -0.09; Mo(s) -3.65 -1.57 -0.07; Mo(s) 3.55 1.04 -0.01; Mo(s) -4.59 0.98 0.00; Mo(s) -5.63 3.55 -0.13; Mo(s) -7.38 1.07 -0.14; H(l) -4.71 -2.53 2.35; H(l) -0.28 -6.32 2.79; H(l) 0.13 2.90 2.64"}}, "doubts": ["The barrier to getting through the layer from the gas has no estimate here, and may be what limits this step.", "Some of these results are doubtful; see the notes after them."], "notes_on_the_results": {"doubts": ["In rev-vdW-DF2 1 of 7 starts of Mo(CH2CHCHCH2)3* on the clean face didn't stay as they were. The lowest of those became Mo(CH2CHCHCH2)2(CH2CHCHCH)* + H*, 3.44 eV above the given state, which may be short-lived."]}, "run_times": ["a search for a fragment's layers with the learned potential PET-MAD (190 atoms): 2,956 s on 16 vCPUs (AMD EPYC).", "anneals by molecular dynamics, and relaxations with a learned potential, and not DFT (130 atoms): 54 s on one shared H100.", "relaxations with a learned potential, and not DFT (130 atoms): 2 s on one shared H100.", "rev-vdW-DF2 relaxation of a slab in our DFT code, 4 runs (130 atoms): 182 to 592 s each on 16 vCPUs (AMD EPYC, Intel Xeon).", "rev-vdW-DF2 single point on a slab in our DFT code, with a search for lower electronic states, 3 runs (130 to 161 atoms): 123 to 999 s each on 16 vCPUs (AMD EPYC, Intel Xeon).", "a search for a fragment's poses with the learned potential PET-MAD (131 atoms): 1,728 s on 16 vCPUs (Intel Xeon).", "a search for a step's saddles with the learned potential PET-MAD, 3 runs (131 to 161 atoms): 2,323 to 4,862 s each on 16 vCPUs (AMD EPYC, Intel Xeon).", "a search for a fragment's poses among spectators with the learned potential PET-MAD (161 atoms): 463 s on 16 vCPUs (AMD EPYC).", "rev-vdW-DF2 search for a saddle and its ends in our DFT code, with the learned potential PET-MAD choosing the steps, 2 runs (161 atoms): 2,507 to 36,809 s each on 16 vCPUs (Intel Xeon).", "r²SCAN+rVV10 single point on a slab in our DFT code, with a search for lower electronic states, 2 runs (130 to 161 atoms): 268 to 316 s each on 16 vCPUs (AMD EPYC).", "optB88-vdW single point on a slab in our DFT code, with a search for lower electronic states, 2 runs (130 to 161 atoms): 149 to 158 s each on 16 vCPUs (AMD EPYC, Intel Xeon).", "RPBE single point on a slab in our DFT code, with a search for lower electronic states, 2 runs (130 to 161 atoms): 84 to 151 s each on 16 vCPUs (AMD EPYC, Intel Xeon).", "rev-vdW-DF2 force constants of an adsorbate by finite differences in our DFT code, 6 runs (161 atoms): 1,101 to 2,487 s each on 16 vCPUs (AMD EPYC, Intel Xeon)."]}